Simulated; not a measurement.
{"material": "LaOs₂ on Ge(001)", "family": "metallic compounds on silicon and germanium", "design": {"semiconductor": "Ge", "face": "(001)", "contact": "LaOs2"}, "name": "LaOs₂ on Ge(001)", "semiconductor": "Ge", "semiconductor_face": "(001)", "contact": "LaOs2", "contact_structure": "relaxed from COD 1537874", "contact_space_group": "Fd-3m", "spin": "none, so any magnetic order is left out", "terminating_element": null, "segregated_element": null, "method": "Periodic cells of alternating semiconductor and contact, each with two interfaces and its own orientation of the contact, which takes the strain. The learned potential PET-MAD chose each cell's endings and arrangement. Our DFT code then relaxed all but the semiconductor's middle in r²SCAN (PAW, 480 eV). A barrier joins r²SCAN's Fermi level to the bulk's HSE06 band edges through the electrostatic potential in that middle, with spin–orbit coupling in the valence edge. It and the interface energy are means of the cell's two interfaces. The interface energy is against the bulk semiconductor and the strained contact, whose strain energy is the learned potential's, at the chemical potentials given, which are in the middle of any range that is left free, and against the pure element for any added atoms. That with no reservoir has each cell at the potentials that favour it least, of those that the two crystals allow. A relaxation has settled once its forces are under 0.12 eV/Å and the next step promises under 0.03 eV, or once they are under 0.35 eV/Å and two steps have gained under 0.03 eV.", "check_against_measurements": {"summary": "This method failed its comparison with measurements on such contacts. Against published barriers of 12 compound contacts on Si and Ge, half of them sputtered nitrides and most with one reading, it was 0.30 eV off (root mean square). The difference between two contacts was 0.36 eV off, which is worse than the 0.26 eV of predicting none, and had the right sign in only 7 of 18 pairs that differ by 0.2 eV or more. Three of the nitrides, including the worst miss, had an amorphous layer at the interface, which the calculation lacks, but it fails without them too. SiGe and interface energies are unchecked. So these values are this method's, and aren't known to be a real contact's.", "properties": {}}, "known_limit": "In the comparison with measurements, six of the seven contacts on Ge whose electron barriers were calculated under 0.35 eV measure 0.49 to 0.60 eV. So a low calculated electron barrier on Ge, or a high one for holes, is probably not a real contact's.", "notes": ["every interface is clean and at 0 K; the search lets the outer 3 to 4 Å of each crystal mix, which for a reactive metal can take up most or all of the contact, as that may be only 11 Å thick", "the search is short and can miss the lowest arrangement, and the barriers have no image lowering or band bending", "the k-mesh is shifted to leave out the zone's centre, so states at a band's very edge aren't sampled; a negative barrier means that the Fermi level lies in the band, and its size is rough", "VASP supplied the band edges' small steps from the k-mesh to the true extrema, and the spin–orbit shift"], "caution": "Some of these results are doubtful; see the notes after them.", "electron_barrier_eV": 0.35, "hole_barrier_eV": 0.3, "hse06_band_gap_eV": 0.65, "interface_energy_J_per_m2": -1.05, "interface_energy_with_no_reservoir_J_per_m2": -1.01, "values_are": "means over the cells", "cells_without_a_result": 0, "barrier_standard_error_eV": 0.11, "barrier_standard_error_is": "from the difference between a cell's two interfaces", "chemical_potentials_against_the_elements_eV": {"Ge": 0.0, "La": -0.05, "Os": -0.02}, "cells": [{"contact_face": "(100)", "contact_strains_percent": [3.9, 3.9], "area_angstrom2": 64.4, "formula": "Ge68La18Os24", "electron_barrier_eV": 0.3, "hole_barrier_eV": 0.35, "interface_energy_J_per_m2": -1.16, "rough_electron_barriers_at_the_semiconductors_upper_and_lower_faces_from_the_field_in_its_middle_eV": [0.14, 0.46], "k_mesh": [4, 4, 1], "largest_force_eV_per_angstrom": 0.103, "relaxation_settled": true, "thickest_mixed_layer_angstrom": 4.3, "contact_atoms": 42, "contact_atoms_over_3.6_angstrom_from_the_semiconductors": 20, "structure_from_the_learned_potential": {"lattice_angstrom": [[8.027, 0.0, 0.0], [0.0, 8.027, 0.0], [-1.407, -2.904, 37.578]], "species": ["Os", "Os", "Os", "Os", "Os", "La", "La", "Os", "Os", "Ge", "Ge", "La", "La", "Ge", "Ge", "Os", "Ge", "Ge", "Ge", "Ge", "La", "Ge", "Ge", "La", "Ge", "Ge", "Ge", "Ge", "Ge", "Ge", "Ge", "Ge", "Ge", "Ge", "Ge", "Ge", "Ge", "Ge", "Ge", "Ge", "Ge", "Ge", "Ge", "Ge", "Ge", "Ge", "Ge", "Ge", "Ge", "Ge", "Ge", "Ge", "Ge", "Ge", "Ge", "Ge", "Ge", "Ge", "Ge", "Ge", "Ge", "Ge", "Ge", "Ge", "Ge", "Ge", "Ge", "Ge", "Ge", "Ge", "Ge", "Ge", "La", "La", "Ge", "Ge", "Ge", "Ge", "Ge", "Ge", "Ge", "Ge", "Ge", "Ge", "La", "La", "Os", "Os", "Os", "Os", "La", "La", "Os", "Os", "Os", "Os", "La", "La", "Os", "Os", "Os", "Os", "La", "La", "Os", "Os", "Os", "Os", "La", "La"], "cartesian_positions_angstrom": [[6.17, 2.372, -16.924], [3.301, 7.429, -17.382], [7.997, 4.043, -16.497], [1.776, 5.905, -16.3], [4.618, 0.82, -15.871], [0.96, 0.991, -15.648], [4.843, 5.064, -15.609], [8.006, 6.067, -14.597], [1.673, 4.001, -14.496], [6.103, 7.617, -14.382], [3.507, 2.328, -14.293], [6.641, 2.784, -13.679], [2.956, 7.054, -13.315], [1.573, 2.114, -12.634], [0.092, 7.788, -12.528], [6.012, 5.862, -12.493], [4.1, 4.264, -12.51], [0.322, 4.867, -12.368], [5.735, 0.224, -11.843], [2.215, 4.822, -10.763], [3.9, 2.023, -10.295], [3.229, 6.958, -10.194], [5.573, 5.904, -10.009], [7.97, 1.934, -10.047], [5.968, 8.001, -8.694], [5.925, 3.848, -8.664], [1.985, 3.631, -8.464], [2.058, 0.24, -8.429], [7.972, 8.002, -7.169], [7.925, 4.007, -7.171], [4.026, 4.007, -7.103], [4.076, 0.077, -7.066], [4.011, 6.046, -5.702], [4.031, 2.045, -5.629], [-0.005, 6.011, -5.715], [-0.016, 1.993, -5.706], [6.02, 2.007, -4.257], [6.02, 6.02, -4.257], [2.007, 2.007, -4.257], [2.007, 6.02, -4.257], [6.02, 4.013, -2.838], [6.02, 8.027, -2.838], [2.007, 4.013, -2.838], [2.007, 8.027, -2.838], [0.0, 0.0, -1.419], [0.0, 4.013, -1.419], [4.013, 0.0, -1.419], [4.013, 4.013, -1.419], [0.0, 2.007, 0.0], [0.0, 6.02, 0.0], [4.013, 2.007, 0.0], [4.013, 6.02, 0.0], [2.007, 6.02, 1.419], [2.007, 2.007, 1.419], [6.02, 6.02, 1.419], [6.02, 2.007, 1.419], [2.007, 8.027, 2.838], [2.007, 4.013, 2.838], [6.02, 8.027, 2.838], [6.02, 4.013, 2.838], [4.013, 4.013, 4.257], [4.013, 0.0, 4.257], [8.027, 4.013, 4.257], [8.027, 0.0, 4.257], [4.002, 5.999, 5.664], [3.94, 2.031, 5.717], [8.032, 5.978, 5.692], [8.055, 2.052, 5.753], [5.979, 2.78, 6.96], [5.985, 5.459, 7.023], [2.058, 5.888, 7.212], [2.007, 1.951, 7.33], [4.633, -0.131, 8.467], [-0.042, 4.364, 8.956], [2.948, 3.816, 8.843], [1.744, 7.856, 8.756], [7.477, 0.32, 9.306], [5.21, 2.872, 9.372], [3.97, 6.522, 11.065], [7.424, 2.144, 11.053], [6.64, 7.207, 11.456], [2.539, 3.434, 11.421], [4.544, 1.305, 11.379], [0.612, 5.374, 11.681], [5.652, 4.299, 12.265], [1.653, 0.28, 12.02], [2.757, 5.453, 12.992], [0.562, 3.166, 12.996], [4.671, 7.417, 13.347], [6.483, 1.259, 13.157], [3.585, 2.381, 14.178], [7.639, 6.422, 14.344], [4.509, 5.439, 15.098], [0.504, 1.502, 15.039], [6.696, 3.211, 15.104], [2.747, 7.303, 15.066], [1.586, 4.367, 15.947], [5.598, 0.373, 16.229], [0.623, 7.41, 16.997], [4.711, 3.452, 16.899], [2.331, 1.164, 16.821], [6.478, 5.186, 16.94], [3.55, 6.294, 18.005], [7.621, 2.333, 18.147], [4.596, 1.297, 19.011], [0.288, 5.566, 18.651], [6.625, 7.308, 19.004], [2.893, 2.949, 18.564], [5.532, 4.209, 20.017], [1.511, 0.214, 20.006]]}, "structure_relaxed_in_r2scan": {"lattice_angstrom": [[8.027, 0.0, 0.0], [0.0, 8.027, 0.0], [-1.028, -2.682, 37.627]], "species": ["Os", "Os", "Os", "Os", "Os", "La", "La", "Os", "Os", "Ge", "Ge", "La", "La", "Ge", "Ge", "Os", "Ge", "Ge", "Ge", "Ge", "La", "Ge", "Ge", "La", "Ge", "Ge", "Ge", "Ge", "Ge", "Ge", "Ge", "Ge", "Ge", "Ge", "Ge", "Ge", "Ge", "Ge", "Ge", "Ge", "Ge", "Ge", "Ge", "Ge", "Ge", "Ge", "Ge", "Ge", "Ge", "Ge", "Ge", "Ge", "Ge", "Ge", "Ge", "Ge", "Ge", "Ge", "Ge", "Ge", "Ge", "Ge", "Ge", "Ge", "Ge", "Ge", "Ge", "Ge", "Ge", "Ge", "Ge", "Ge", "La", "La", "Ge", "Ge", "Ge", "Ge", "Ge", "Ge", "Ge", "Ge", "Ge", "Ge", "La", "La", "Os", "Os", "Os", "Os", "La", "La", "Os", "Os", "Os", "Os", "La", "La", "Os", "Os", "Os", "Os", "La", "La", "Os", "Os", "Os", "Os", "La", "La"], "cartesian_positions_angstrom": [[6.03, 2.241, -16.823], [3.208, 7.206, -17.406], [7.795, 3.927, -16.485], [1.579, 5.764, -16.339], [4.416, 0.676, -15.872], [0.836, 0.95, -15.654], [4.79, 4.972, -15.594], [7.977, 6.156, -14.582], [1.486, 3.93, -14.566], [5.96, 7.567, -14.367], [3.405, 2.326, -14.32], [6.569, 2.646, -13.692], [2.916, 7.08, -13.254], [1.533, 2.061, -12.648], [0.033, 7.782, -12.507], [5.974, 5.827, -12.473], [4.164, 4.205, -12.433], [0.239, 4.801, -12.474], [5.653, 0.172, -11.806], [2.146, 4.733, -10.911], [3.86, 1.949, -10.205], [3.228, 6.792, -10.138], [5.606, 5.856, -9.975], [8.007, 1.814, -10.047], [5.966, 7.97, -8.676], [5.954, 3.784, -8.656], [1.973, 3.666, -8.5], [2.068, 0.126, -8.43], [7.978, 7.991, -7.143], [7.937, 4.008, -7.163], [4.024, 4.008, -7.127], [4.079, 0.06, -7.047], [4.017, 6.035, -5.695], [4.022, 2.046, -5.64], [-0.011, 6.003, -5.703], [-0.003, 1.991, -5.703], [6.02, 2.007, -4.257], [6.02, 6.02, -4.257], [2.007, 2.007, -4.257], [2.007, 6.02, -4.257], [6.02, 4.013, -2.838], [6.02, 8.027, -2.838], [2.007, 4.013, -2.838], [2.007, 8.027, -2.838], [0.0, 0.0, -1.419], [0.0, 4.013, -1.419], [4.013, 0.0, -1.419], [4.013, 4.013, -1.419], [0.0, 2.007, 0.0], [0.0, 6.02, 0.0], [4.013, 2.007, 0.0], [4.013, 6.02, 0.0], [2.007, 6.02, 1.419], [2.007, 2.007, 1.419], [6.02, 6.02, 1.419], [6.02, 2.007, 1.419], [2.007, 8.027, 2.838], [2.007, 4.013, 2.838], [6.02, 8.027, 2.838], [6.02, 4.013, 2.838], [4.013, 4.013, 4.257], [4.013, 0.0, 4.257], [8.027, 4.013, 4.257], [8.027, 0.0, 4.257], [3.974, 6.0, 5.644], [3.99, 2.04, 5.726], [8.046, 5.98, 5.694], [8.027, 2.055, 5.763], [6.0, 2.861, 7.065], [5.953, 5.495, 6.972], [2.088, 5.888, 7.24], [2.008, 1.917, 7.259], [4.804, 0.06, 8.425], [-0.224, 4.989, 9.181], [2.706, 3.737, 8.83], [1.902, 7.901, 8.783], [7.637, 0.397, 9.424], [5.133, 3.323, 9.453], [4.262, 6.58, 11.05], [7.701, 2.378, 11.008], [6.994, 7.283, 11.618], [2.841, 3.511, 11.487], [4.869, 1.43, 11.362], [0.989, 5.445, 11.775], [5.978, 4.38, 12.41], [1.916, 0.405, 12.036], [3.127, 5.535, 13.02], [0.908, 3.196, 13.058], [4.983, 7.466, 13.319], [6.861, 1.379, 13.193], [3.926, 2.453, 14.215], [7.946, 6.504, 14.435], [4.798, 5.503, 15.135], [0.803, 1.576, 15.071], [6.974, 3.275, 15.143], [3.102, 7.422, 15.08], [1.834, 4.459, 16.002], [5.9, 0.43, 16.231], [0.859, 7.488, 17.096], [4.975, 3.619, 16.888], [2.576, 1.233, 16.805], [6.809, 5.309, 17.042], [3.816, 6.416, 18.026], [7.809, 2.381, 18.146], [4.853, 1.359, 19.02], [0.541, 5.647, 18.765], [6.818, 7.366, 19.079], [3.203, 3.026, 18.53], [5.793, 4.326, 20.034], [1.757, 0.332, 20.008]]}}, {"contact_face": "(311)", "contact_strains_percent": [3.9, -6.0], "area_angstrom2": 48.3, "formula": "Ge50La16Os23", "electron_barrier_eV": 0.4, "hole_barrier_eV": 0.25, "interface_energy_J_per_m2": -0.93, "rough_electron_barriers_at_the_semiconductors_upper_and_lower_faces_from_the_field_in_its_middle_eV": [0.56, 0.23], "k_mesh": [6, 4, 1], "largest_force_eV_per_angstrom": 0.113, "relaxation_settled": true, "thickest_mixed_layer_angstrom": 3.2, "contact_atoms": 39, "contact_atoms_over_3.6_angstrom_from_the_semiconductors": 21, "structure_from_the_learned_potential": {"lattice_angstrom": [[4.013, 4.013, 0.0], [-8.027, 4.013, 0.0], [-4.519, -0.046, 40.24]], "species": ["La", "Os", "Os", "Os", "La", "Os", "Os", "La", "Os", "Os", "La", "Ge", "Ge", "Ge", "La", "La", "Ge", "Ge", "Ge", "Ge", "Ge", "Ge", "Ge", "Ge", "Ge", "Ge", "Ge", "Ge", "Ge", "Ge", "Ge", "Ge", "Ge", "Ge", "Ge", "Ge", "Ge", "Ge", "Ge", "Ge", "Ge", "Ge", "Ge", "Ge", "Ge", "Ge", "Ge", "Ge", "Ge", "Ge", "Ge", "Ge", "Ge", "Ge", "Ge", "Ge", "Ge", "Ge", "La", "La", "Ge", "Ge", "Ge", "Ge", "Ge", "Os", "La", "Os", "Os", "La", "Os", "La", "Os", "Os", "Os", "La", "Os", "La", "Os", "Os", "Os", "La", "Os", "La", "Os", "Os", "Os", "La", "Os"], "cartesian_positions_angstrom": [[0.762, 0.91, -16.002], [-2.241, 6.1, -15.593], [-4.459, 3.879, -15.584], [1.702, 3.971, -15.527], [-1.545, 3.163, -15.471], [-4.533, 6.183, -14.502], [3.075, 4.729, -13.518], [0.039, 5.471, -13.35], [0.924, 2.586, -13.377], [-3.126, 4.758, -12.981], [-6.085, 3.821, -12.666], [-1.414, 2.927, -12.466], [-4.994, 6.758, -11.985], [-3.322, 3.228, -10.89], [0.32, 2.392, -10.1], [-3.573, 5.892, -9.477], [-6.006, 4.317, -8.693], [-2.164, 3.176, -8.506], [2.075, 4.537, -8.598], [0.043, 0.127, -7.114], [-0.006, 4.017, -7.212], [-4.119, 3.911, -7.091], [-3.989, 6.032, -5.738], [0.032, 2.078, -5.661], [-0.052, 5.95, -5.668], [-2.007, 2.007, -4.257], [-2.007, 6.02, -4.257], [-6.02, 6.02, -4.257], [-2.007, 4.013, -2.838], [-6.02, 4.013, -2.838], [2.007, 4.013, -2.838], [0.0, 0.0, -1.419], [0.0, 4.013, -1.419], [-4.013, 4.013, -1.419], [0.0, 2.007, 0.0], [0.0, 6.02, 0.0], [-4.013, 6.02, 0.0], [-2.007, 6.02, 1.419], [2.007, 2.007, 1.419], [-2.007, 2.007, 1.419], [-6.02, 4.013, 2.838], [2.007, 4.013, 2.838], [-2.007, 4.013, 2.838], [0.0, 4.013, 4.257], [-4.013, 4.013, 4.257], [-8.027, 4.013, 4.257], [-0.074, 6.014, 5.672], [-3.966, 6.027, 5.658], [0.0, 2.003, 5.729], [-2.108, 2.021, 7.079], [-5.915, 6.022, 7.103], [-2.036, 6.02, 7.182], [2.054, 4.032, 8.515], [-5.82, 4.038, 8.595], [-2.086, 3.97, 8.612], [0.149, 0.732, 9.764], [-0.003, 3.284, 9.792], [-3.977, 3.37, 10.226], [-2.956, 6.3, 11.407], [-1.967, 0.996, 11.846], [-0.81, 4.054, 12.06], [1.363, 1.839, 12.092], [-4.76, 4.128, 12.643], [-2.106, 3.149, 14.008], [-5.032, 6.745, 13.892], [0.451, 3.13, 14.137], [-0.757, 5.844, 14.681], [-3.674, 4.912, 14.922], [-1.863, 0.887, 15.047], [-6.88, 4.29, 15.068], [-2.178, 3.122, 16.464], [2.516, 2.575, 17.028], [-4.511, 3.707, 17.312], [-2.622, 5.694, 17.261], [-0.622, 1.531, 17.562], [0.227, 4.715, 17.676], [-6.787, 3.875, 18.496], [-2.281, 3.343, 19.548], [0.663, 2.371, 19.756], [2.691, 4.453, 19.717], [-1.307, 6.409, 19.927], [-4.472, 5.571, 20.053], [0.453, 4.642, 20.927], [-7.08, 4.148, 21.86], [-4.165, 3.147, 22.116], [-2.069, 5.241, 22.124], [1.96, 3.132, 22.329], [-1.219, 2.311, 22.51], [-4.32, 5.39, 23.337]]}, "structure_relaxed_in_r2scan": {"lattice_angstrom": [[4.013, 4.013, 0.0], [-8.027, 4.013, 0.0], [-4.697, -0.244, 40.259]], "species": ["La", "Os", "Os", "Os", "La", "Os", "Os", "La", "Os", "Os", "La", "Ge", "Ge", "Ge", "La", "La", "Ge", "Ge", "Ge", "Ge", "Ge", "Ge", "Ge", "Ge", "Ge", "Ge", "Ge", "Ge", "Ge", "Ge", "Ge", "Ge", "Ge", "Ge", "Ge", "Ge", "Ge", "Ge", "Ge", "Ge", "Ge", "Ge", "Ge", "Ge", "Ge", "Ge", "Ge", "Ge", "Ge", "Ge", "Ge", "Ge", "Ge", "Ge", "Ge", "Ge", "Ge", "Ge", "La", "La", "Ge", "Ge", "Ge", "Ge", "Ge", "Os", "La", "Os", "Os", "La", "Os", "La", "Os", "Os", "Os", "La", "Os", "La", "Os", "Os", "Os", "La", "Os", "La", "Os", "Os", "Os", "La", "Os"], "cartesian_positions_angstrom": [[1.051, 0.924, -15.982], [-1.974, 6.122, -15.546], [-4.212, 3.938, -15.526], [1.901, 4.06, -15.658], [-1.283, 3.189, -15.601], [-4.29, 6.239, -14.373], [3.296, 4.706, -13.584], [0.285, 5.522, -13.422], [1.2, 2.628, -13.435], [-2.812, 4.861, -13.013], [-5.835, 3.891, -12.587], [-1.173, 2.973, -12.609], [-4.84, 6.925, -11.864], [-2.997, 3.273, -10.969], [0.394, 2.315, -10.187], [-3.464, 5.865, -9.437], [-5.992, 4.361, -8.633], [-2.105, 3.126, -8.495], [2.036, 4.5, -8.585], [0.022, 0.112, -7.104], [-0.012, 3.986, -7.168], [-4.092, 3.881, -7.095], [-3.992, 6.011, -5.732], [0.023, 2.046, -5.644], [-0.04, 5.936, -5.657], [-2.007, 2.007, -4.257], [-2.007, 6.02, -4.257], [-6.02, 6.02, -4.257], [-2.007, 4.013, -2.838], [-6.02, 4.013, -2.838], [2.007, 4.013, -2.838], [0.0, 0.0, -1.419], [0.0, 4.013, -1.419], [-4.013, 4.013, -1.419], [0.0, 2.007, 0.0], [0.0, 6.02, 0.0], [-4.013, 6.02, 0.0], [-2.007, 6.02, 1.419], [2.007, 2.007, 1.419], [-2.007, 2.007, 1.419], [-6.02, 4.013, 2.838], [2.007, 4.013, 2.838], [-2.007, 4.013, 2.838], [0.0, 4.013, 4.257], [-4.013, 4.013, 4.257], [-8.027, 4.013, 4.257], [-0.06, 6.016, 5.662], [-3.956, 6.027, 5.653], [-0.005, 2.001, 5.722], [-2.106, 2.031, 7.074], [-5.926, 6.014, 7.064], [-2.013, 6.012, 7.17], [2.043, 4.019, 8.453], [-5.796, 4.044, 8.564], [-2.032, 3.969, 8.624], [0.123, 0.641, 9.682], [0.048, 3.21, 9.816], [-3.945, 3.318, 10.213], [-2.875, 6.324, 11.42], [-1.87, 0.94, 11.832], [-0.782, 4.051, 12.069], [1.441, 1.886, 12.054], [-4.714, 4.128, 12.674], [-2.064, 3.13, 13.974], [-4.948, 6.717, 13.873], [0.537, 3.163, 14.124], [-0.76, 5.835, 14.774], [-3.623, 4.85, 14.919], [-1.82, 0.883, 15.034], [-6.838, 4.295, 15.074], [-2.14, 3.104, 16.452], [2.555, 2.532, 17.058], [-4.485, 3.709, 17.35], [-2.628, 5.636, 17.35], [-0.58, 1.438, 17.484], [0.25, 4.624, 17.748], [-6.779, 3.891, 18.472], [-2.232, 3.198, 19.596], [0.71, 2.256, 19.775], [2.706, 4.361, 19.734], [-1.291, 6.327, 19.88], [-4.393, 5.467, 20.042], [0.439, 4.524, 21.013], [-6.998, 3.997, 21.821], [-4.049, 3.028, 22.101], [-2.002, 5.048, 22.108], [2.032, 2.996, 22.232], [-1.112, 2.114, 22.558], [-4.345, 5.34, 23.302]]}}], "notes_on_the_results": {"notes": ["at electron barriers under 0.28 eV the Fermi level is inside r²SCAN's own conduction band, whose electrons may hold the barrier up", "in all of its cells the two crystals have mixed, so the interface isn't abrupt: the barrier there is that of the mixed layer found, and not of the contact's own crystal and face, and the interface energy includes the heat of that reaction, as far as this thin cell and short search let it go"]}, "run_times": ["structure search with the learned potential PET-MAD, 3 runs (89 to 146 atoms): 370 to 430 s each on 16 vCPUs (AMD EPYC, Intel Xeon).", "r²SCAN relaxation in our DFT code, 2 runs (89 to 110 atoms): 481 to 717 s each on 16 vCPUs (AMD EPYC).", "r²SCAN single point in our DFT code (110 atoms): 667 s on 16 vCPUs (AMD EPYC).", "r²SCAN single point in our DFT code (89 atoms): 221 s on 16 vCPUs (Intel Xeon)."]}